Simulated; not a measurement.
{"formula": "Ca2VO3(AsO4)", "space_group": "Cm", "property": "phonon spectrum", "method": {"name": "harmonic phonons by finite displacements in r²SCAN", "program": "The DFT code for the forces and phonopy 4.13 for the interpolation, with our own scripts for the force constants and sums", "known_error": "In our tests of r²SCAN on insulators without moments, the highest optical frequency at Γ, without any longitudinal shift, was typically 1.3% from the measured one (91 crystals) and the entropy at 298 K 1.2% (62), with nine in ten within about 6 and 4%, but one soft polar mode was 30% too low."}, "notes": ["The force constants are from frozen waves at 6 distinct wavevectors, on a superlattice that is at least 9 Å across.", "The LO–TO splitting is from Born charges and ε∞ found by perturbation theory with r²SCAN.", "The optical frequencies at Γ are without the shift of the longitudinal modes.", "The sums over the modes are given whether or not the crystal survives to each temperature, and leave out anharmonicity and thermal expansion.", "An instability between the calculated wavevectors could be missed, as could a weak one to a uniform strain.", "The Debye temperature is that of a Debye spectrum with the same mean frequency, and can lie far from the usual one, which rests on the sound waves.", "The dispersion's lines are in the reciprocal axes of the conventional cell, and run from Γ up to the wave that doubles the primitive cell. A point with * is interpolated, which is least sure for the lowest branches, and can make a real mode imaginary. At ζ = 0 the longitudinal modes have their shift for that direction. On a superlattice under 10 Å across, a low mode with * can be off by half or more, as one was in our test of HfVGe. Here the interpolation may well make the lowest modes too soft.", "Wavevectors q are in the reciprocal axes of the conventional cell. After ≡ comes the shortest equivalent one.", "The remaining notes are on the crystal's structure and ground state.", "In our tests on thirteen oxides of pentavalent V, the gap in r²SCAN was from 13% narrower than the measured one to 30% wider, and more often wider."], "caution": "Some of these results are doubtful; see the notes after them.", "structure": {"cell": {"a": 7.16, "b": 9.282, "c": 4.926, "beta": 101.98}, "sites": [["Ca", "4b", 0, 0.1941, 0], ["V", "2a", 0.281, 0, 0.5876], ["As", "2a", 0.731, 0, 0.408], ["O", "2a", 0.1169, 0, 0.2874], ["O", "2a", 0.5083, 0, 0.4936], ["O", "2a", 0.8846, 0, 0.713], ["O", "4b", 0.2392, 0.3496, 0.2229], ["O", "4b", 0.2633, 0.1491, 0.777]], "relaxed_in": "r²SCAN", "starting_structure": "a calculated one from the Open Quantum Materials Database"}, "values": {"has_imaginary_modes": false, "highest_frequency_cm-1": 991, "optical_frequencies_at_gamma_cm-1": [109, 111, 124, 142, 151, 169, 204, 206, 237, 253, 285, 287, 291, 311, 316, 329, 345, 370, 372, 398, 403, 440, 463, 789, 830, 840, 858, 867, 892, 937], "highest_longitudinal_frequency_at_gamma_cm-1": 991, "frequencies_at_zone_boundary_cm-1": {"q = (1, 0, 1/2) ≡ (0, 1, 1/2)": [47, 71, 86, 119, 122, 130, 132, 136, 146, 189, 201, 258, 259, 265, 286, 291, 295, 312, 337, 345, 377, 397, 410, 410, 426, 479, 795, 842, 857, 876, 891, 894, 943], "q = (1/2, 1/2, 0)": [59, 65, 99, 114, 120, 129, 151, 160, 184, 204, 221, 225, 230, 261, 280, 291, 320, 330, 345, 352, 358, 374, 402, 430, 440, 482, 802, 837, 859, 876, 885, 910, 972], "q = (0, 0, 1/2)": [61, 93, 107, 116, 119, 144, 172, 184, 193, 208, 211, 238, 240, 252, 256, 285, 294, 323, 356, 356, 371, 392, 399, 409, 427, 472, 802, 840, 848, 852, 883, 930, 966], "q = (1/2, 1/2, 1/2)": [69, 75, 93, 102, 129, 132, 153, 164, 201, 209, 211, 217, 234, 244, 276, 283, 315, 327, 342, 348, 366, 394, 419, 422, 435, 456, 798, 840, 846, 873, 895, 918, 951], "q = (1, 0, 0) ≡ (0, 1, 0)": [80, 96, 98, 126, 141, 148, 151, 174, 182, 199, 201, 222, 250, 273, 282, 285, 312, 324, 340, 351, 367, 372, 395, 400, 437, 485, 802, 827, 847, 877, 893, 928, 945]}, "dispersion_cm-1": {"(ζ, 0, 0)": {"ζ = 0": [0, 0, 0, 109, 118, 124, 142, 151, 169, 206, 209, 239, 253, 285, 287, 291, 315, 329, 330, 349, 370, 372, 403, 440, 455, 490, 813, 830, 856, 867, 882, 907, 985], "ζ = 1/2*": [62, 91, 93, 100, 120, 134, 148, 161, 180, 185, 201, 219, 264, 267, 272, 296, 324, 326, 345, 349, 364, 372, 400, 433, 445, 481, 814, 830, 850, 878, 896, 904, 973], "ζ = 1": [80, 96, 98, 126, 141, 148, 151, 174, 182, 199, 201, 222, 250, 273, 282, 285, 312, 324, 340, 351, 367, 372, 395, 400, 437, 485, 802, 827, 847, 877, 893, 928, 945]}, "(0, ζ, 0)": {"ζ = 0": [0, 0, 0, 111, 120, 125, 142, 151, 173, 204, 206, 237, 253, 287, 290, 311, 317, 319, 334, 345, 370, 376, 398, 419, 454, 463, 789, 840, 858, 865, 892, 937, 942], "ζ = 1/2*": [38, 69, 78, 113, 134, 144, 151, 153, 189, 196, 218, 226, 232, 280, 286, 306, 314, 321, 338, 347, 367, 375, 396, 408, 446, 475, 792, 840, 854, 866, 893, 935, 942], "ζ = 1": [80, 96, 98, 126, 141, 148, 151, 174, 182, 199, 201, 222, 250, 273, 282, 285, 312, 324, 340, 351, 367, 372, 395, 400, 437, 485, 802, 827, 847, 877, 893, 928, 945]}, "(0, 0, ζ)": {"ζ = 0": [0, 0, 0, 109, 112, 124, 142, 151, 169, 206, 213, 253, 285, 286, 291, 302, 316, 323, 329, 347, 372, 377, 399, 403, 440, 463, 795, 830, 857, 867, 890, 927, 966], "ζ = 1/4*": [53, 66, 87, 100, 117, 120, 164, 166, 183, 191, 216, 250, 257, 281, 282, 288, 302, 321, 340, 352, 375, 386, 398, 405, 434, 468, 798, 834, 853, 861, 887, 929, 966], "ζ = 1/2": [61, 93, 107, 116, 119, 144, 172, 184, 193, 208, 211, 238, 240, 252, 256, 285, 294, 323, 356, 356, 371, 392, 399, 409, 427, 472, 802, 840, 848, 852, 883, 930, 966]}}, "density_of_states": {"bin_width_cm-1": 50, "percent_of_modes": [1, 8, 11, 10, 9, 10, 11, 8, 8, 3, 0, 0, 0, 0, 0, 2, 5, 8, 4, 2]}, "mean_frequency_cm-1": 386, "mean_frequency_by_element_cm-1": {"Ca": 219, "V": 421, "As": 329, "O": 437}, "debye_temperature_of_the_mean_frequency_K": 741, "widest_gap_cm-1": 298, "branch_groups": [{"branches": 26, "range_cm-1": [0, 491], "kinetic_energy_percent": {"O": 59, "Ca": 23}}, {"branches": 7, "range_cm-1": [789, 991], "kinetic_energy_percent": {"O": 81, "V": 12}}], "zero_point_energy_meV_per_atom": 71.8, "vibrational_free_energy_meV_per_atom": {"50 K": 72, "100 K": 70, "200 K": 60, "298 K": 43, "600 K": -45, "1000 K": -216}, "vibrational_entropy_J_per_K_mol_atoms": {"50 K": 1.5, "100 K": 5.4, "200 K": 13.5, "298 K": 20.2, "600 K": 34.8, "1000 K": 46.7}, "isochoric_heat_capacity_J_per_K_mol_atoms": {"50 K": 3.2, "100 K": 8.4, "200 K": 15.1, "298 K": 18.5, "600 K": 22.6, "1000 K": 24.0}, "isochoric_specific_heat_at_298_K_J_per_g_K": 0.639, "mean_on_site_force_constant_N_per_m": {"Ca": 131, "V": 804, "As": 787, "O": 258}, "rms_displacement_along_one_axis_at_298_K_Å": null, "rms_displacement_along_one_axis_at_0_K_Å": null, "rms_displacement_by_axis_at_298_K_Å": null}, "ground_state": {"method": "r²SCAN", "program": "dft", "energy_above_hull_meV_per_atom": 0, "magnetic_order": "none"}, "notes_on_the_results": {"notes": ["No mode is imaginary at the wavevectors that were calculated. Between them the interpolation dips to 3i cm⁻¹ in a few modes, which is probably its own error.", "The zone's boundary is listed only where a wave doubles the cell. The softest mode there has 62% of its kinetic energy on O, 15% on As and 14% on Ca. O moves furthest.", "The displacements are unsettled and may be far off, and the sums at 50 to 200 K are less sure than the rest, since they rest on the longest waves, which the interpolation makes too soft."]}, "run_times": {"this_property": ["r²SCAN single point, 39 runs (11 atoms, 96 k-points): 13 to 16 s each on 4 vCPUs (AMD EPYC), summing to 9.5 min.", "r²SCAN single point, 123 runs (22 atoms, 48 k-points): 6 to 13 s each on 16 vCPUs (AMD EPYC), summing to 19 min.", "r²SCAN DFPT permittivity and Born charges with their ground state (11 atoms, 60 k-points, further k-points of its own for the field's response): 13 s on 16 vCPUs (AMD EPYC).", "phonopy, phonon spectrum and thermal properties from given force constants (11 atoms): 4 s on 4 vCPUs (AMD EPYC).", "phonopy, phonon density of states from given force constants (11 atoms): 2 s on 4 vCPUs (AMD EPYC).", "phonopy, phonon dispersion from given force constants (11 atoms): 2 s on 4 vCPUs (AMD EPYC).", "Together these used 5.8 vCPU-hours."]}}